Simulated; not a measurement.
{"formula": "ZrGeTe4", "space_group": "Cmc2_1", "property": "relaxed structure and ground state", "method": {"name": "r²SCAN-L", "program": "VASP 6.6.1", "in_general": "The crystal is relaxed with density functional theory in VASP, a plane-wave PAW code, using r²SCAN-L, a meta-GGA functional that takes the density's Laplacian in place of the orbitals' kinetic energy, with spin. DFT starts from a learned potential's guess (PET-MAD or PET-OMat) where that lies near the starting structure, and from the starting structure too where the guess goes far. A few collinear magnetic orders are tried wherever a moment survives, and the relaxation keeps the starting symmetry unless such an order lowers it. All this is at 0 K, for perfectly ordered crystals, without zero-point energy, spin–orbit coupling, a Hubbard U or long-range dispersion forces. VASP gives the energies, forces and stresses, and our own optimiser moves the atoms and the cell, with the stress corrected for the finite cutoff. With moments it converges badly in VASP at these settings. In our tests on 16 small magnets a tenth of its runs failed, and only four crystals had a result after four or more hours on 16 CPUs. Four elements that it doesn't take here converged in it to energies that seem too low by over 0.1 eV per atom, and a compound could do the same.", "caveats": ["Spin–orbit coupling, which is left out, may narrow or close this gap. In our tests on 257 tellurides, pooled over methods from PBE and r²SCAN to hybrids and G₀W₀, it took 0.2 eV off the gap in the median, and up to 0.6.", "In our tests this functional took one or more elements, which it isn't run on, to energies that seem too low by over 0.1 eV per atom. A compound could do the same."]}, "structure": {"cell": {"a": 4.027, "b": 16.782, "c": 11.165}, "sites": [["Zr", "4a", 0, 0.1551, 0], ["Ge", "4a", 0, 0.2717, 0.191], ["Te", "4a", 0, 0.124, 0.7268], ["Te", "4a", 0, 0.2247, 0.4228], ["Te", "4a", 0, 0.3966, 0.6844], ["Te", "4a", 0, 0.4747, 0.4694]], "relaxed_in": "r²SCAN-L", "starting_structure": "a measured one from the Crystallography Open Database", "before_relaxation": {"space_group": "Cmc2_1", "cell": {"a": 3.979, "b": 15.93, "c": 10.996}, "sites": [["Zr", "4a", 0, 0.1516, 0], ["Ge", "4a", 0, 0.2722, 0.1904], ["Te", "4a", 0, 0.1187, 0.7267], ["Te", "4a", 0, 0.221, 0.4236], ["Te", "4a", 0, 0.4, 0.6875], ["Te", "4a", 0, 0.4846, 0.4709]]}}, "values": {"volume_Å3_per_atom": 31.44, "density_g_per_cm3": 5.94, "formation_energy_eV_per_atom": -0.579, "band_gap_eV": 0.56, "least_direct_gap_eV": 0.66, "magnetic_order": "none"}, "measured": ["Measured at 150 K: a = 3.979 Å, b = 15.930 Å and c = 10.996 Å (Lee et al., Acta Crystallographica E, 2007; COD 2215468). The relaxed volume is 8.3% larger. In the measured cell, the relaxed fractional coordinates put every atom within 0.16 Å of its measured place."], "notes_on_the_results": {"notes": ["Relaxed ZrGeTe₄: space group Cmc2_1, 12 atoms in the primitive cell, 31.44 Å³ per atom, 5.94 g/cm³", "Neighbours: Zr has 1 Ge at 2.89 Å and 7 Te at 2.98 to 3.09 Å. Ge has 5 Te (2 at 2.70, 1 at 2.71 and 2 at 3.47 Å) and 1 Zr at 2.89 Å [2 more Te at 3.61 Å]. Te1 has 2 Ge at 2.70 Å (97° apart) and 1 Zr at 3.09 Å. Te2 has 1 Ge at 2.71 Å and 2 Zr at 2.98 Å. Te3 has 1 Te at 2.74 Å, 2 Zr at 3.01 Å and 2 Ge at 3.47 Å. Te4 has 1 Te at 2.74 Å and 2 Zr at 2.99 Å.", "The strongest bonds, judged by their lengths, form layers, and the shortest contact between those is Te–Te at 3.85 Å.", "DFT ends in this structure both from the starting structure and from a learned potential's guess.", "Formation energy: −0.579 eV per atom, from hcp Zr (space group P6_3/mmc), Ge (space group Fd-3m) and trigonal Te (space group P3_121).", "Magnetism: no moments survive from a start with parallel spins.", "Band gap (r²SCAN-L): 0.56 eV, indirect, from the zone-boundary point k = (0, 1, 0) to the zone-boundary point k = (0, 0, 0.5). The least direct gap is 0.66 eV, at the zone-boundary point k = (0, 1, 0). Spin–orbit coupling, which is left out, may narrow or close this gap. In our tests on 257 tellurides, pooled over methods from PBE and r²SCAN to hybrids and G₀W₀, it took 0.2 eV off the gap in the median, and up to 0.6. Here k is in the reciprocal axes of the conventional cell."]}, "run_times": {"this_calculation": ["VASP, r²SCAN-L single point, 2 runs (12 atoms, 20 k-points, spin-polarised, light settings): 4.9 to 5.1 min each on 4 vCPUs (AMD EPYC).", "VASP, r²SCAN-L single point, 2 runs (12 atoms, 80 k-points): 3.8 to 6.9 min each on 16 vCPUs (AMD EPYC).", "The learned potential PET-OMat, finite-difference Hessian to precondition DFT's relaxation, 3 runs (12 atoms): 10 to 12 s each on 4 vCPUs (AMD EPYC), summing to 33 s.", "VASP, r²SCAN-L relaxation, 3 runs (12 atoms): from 9.0 min (20 k-points, 5 steps) to 15 min (81 k-points, 3 steps) on 16 vCPUs, summing to 35 min.", "VASP, r²SCAN-L single point with band energies (12 atoms, 81 k-points, bands at 81 k-points): 11 min on 16 vCPUs (AMD EPYC).", "Together these used 16 vCPU-hours."]}}